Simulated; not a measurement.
{"formula": "Ge2As2Te5", "space_group": "P-3m1", "property": "Bader charges", "method": {"name": "r²SCAN+rVV10, with Bader's analysis of the density", "program": "our DFT code", "known_error": "In our tests on over 100 crystals, our DFT code's and VASP's mean charges of an element differed by 0.01 e in the median, and by about 0.3 e at most, in perchlorates, where our DFT code's match a calculation with all the electrons."}, "notes": ["Sites are numbered by element in the order of the structure's list, and are given only where an element's atoms differ by 0.05 e or more.", "A Bader charge is not an oxidation state: in a salt it's usually smaller, and in an alloy it also counts how the atoms share the space.", "Our own script averages the atoms' charges, and gives any maximum of the density on a bond between two like atoms of a non-metal or metalloid to those atoms.", "The values leave out spin–orbit coupling.", "The remaining notes are on the crystal's structure and ground state.", "The ground state's two gaps alone don't show whether spin–orbit coupling has inverted the bands.", "With spin–orbit coupling a gap in r²SCAN+rVV10 is usually too narrow, unless the bands are inverted, so it needn't be nearer the real one than the gap without."], "caution": "The crystal's structure or ground state is in some doubt; see the notes after the results.", "structure": {"cell": {"a": 4.117, "c": 16.741}, "sites": [["Ge", "2d", "1/3", "2/3", 0.1053], ["As", "2c", 0, 0, 0.3181], ["Te", "1a", 0, 0, 0], ["Te", "2d", "1/3", "2/3", 0.4101], ["Te", "2d", "1/3", "2/3", 0.7925]], "relaxed_in": "r²SCAN+rVV10", "starting_structure": "a calculated one from the Materials Project"}, "values": {"mean_charges_e": {"Ge": 0.41, "As": 0.19, "Te": -0.24}, "charges_of_unlike_sites_e": {"Te1": -0.41, "Te2": -0.09, "Te3": -0.31}, "mean_basin_volumes_Å3": {"Ge": 19.6, "As": 21.0, "Te": 32.9}}, "ground_state": {"method": "r²SCAN+rVV10", "program": "our DFT code", "energy_above_hull_meV_per_atom": 30, "magnetic_order": "none"}, "notes_on_the_results": {"notes": ["The remaining notes are on the crystal's structure and ground state.", "In r²SCAN+rVV10, a gap as narrow as this crystal's is often half the real one, or less."]}, "run_times": {"this_property": ["Our DFT code, r²SCAN+rVV10 single point with Bader charges (9 atoms, 225 k-points): 15 s on 4 vCPUs (AMD EPYC)."]}}